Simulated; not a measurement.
{"formula": "Tl2Cr2AsS6", "space_group": "C2/m", "property": "orbital make-up of the electronic states", "method": {"name": "r²SCAN, with Löwdin's projections of the states", "program": "our DFT code", "known_error": "In our tests on 61 crystals, our DFT code and VASP agreed within 0.05 eV on a centre and 1 point on a share nine times in ten, but another choice of orbitals often changes a share by 10 to 60% of itself, and typically moves a centre by 0.1 eV, or by 0.3 for an early metal's d and 0.7 for a metal's p."}, "notes": ["Our DFT code projects the states on free atoms' orbitals, made orthogonal by Löwdin's method, and our own script averages over energy, so counts and shares are approximate.", "A shell's centre is the mean energy of the middle 80% of its filled states, over all its element's atoms, and its marks are the means around their 10% and 90% points. Its count includes its share of the bonds, so a formally empty shell has one too.", "Energies are from the valence-band top, and states are counted down to −17 eV. A shell may have gaps between its marks, so its centre is a mean and needn't be a level. Weight in a distant band can pull a mark far out, and the centre too.", "The shares of the highest filled and the lowest empty state are means over any states that are degenerate with them. Those within 0.3 eV can differ, since a flatter band nearby can outweigh that state.", "The rest of the states lies in shells that aren't named, such as most elements' outer s, or in no orbital, as between the atoms. Most metals' empty p shells aren't projected on, so their neighbours' counts and shares take in part of that weight.", "These states are calculated without spin–orbit coupling, which would split Tl 6p.", "The remaining notes are on the crystal's structure and ground state.", "r²SCAN can choose the wrong magnetic order, or give one to a crystal that really has none."], "caution": "The crystal's structure or ground state is in some doubt; see the notes after the results.", "values": {"filled_shells": {"Tl 6s": {"electrons_per_atom": 1.8, "centre_eV": -4.89, "lower_mark_eV": -6.7, "upper_mark_eV": -1.5}, "Tl 6p": {"electrons_per_atom": 0.9, "centre_eV": null, "lower_mark_eV": null, "upper_mark_eV": -1.3}, "Cr 3d": {"electrons_per_atom": 4.7, "centre_eV": -2.23, "lower_mark_eV": -5.4, "upper_mark_eV": -0.8}, "As 4s": {"electrons_per_atom": 1.8, "centre_eV": -10.64, "lower_mark_eV": -15.0, "upper_mark_eV": -1.6}, "As 4p": {"electrons_per_atom": 2.6, "centre_eV": null, "lower_mark_eV": null, "upper_mark_eV": -2.3}, "S 3p": {"electrons_per_atom": 4.6, "centre_eV": -2.93, "lower_mark_eV": -5.5, "upper_mark_eV": -0.9}}, "shares_within_0.3_eV_of_the_valence_band_top_percent": {"S 3p": 68, "As 4s": 11, "Cr 3d": 10, "Tl 6s": 6, "Tl 6p": 3, "the rest": 2}, "shares_within_0.3_eV_of_the_conduction_band_bottom_percent": {"S 3p": 53, "Cr 3d": 18, "As 4s": 14, "Tl 6p": 10, "Tl 6s": 1, "the rest": 4}, "shares_of_the_highest_filled_state_percent": {"S 3p": 74, "Tl 6s": 9, "As 4s": 7, "Cr 3d": 5, "Tl 6p": 2, "the rest": 2}, "shares_of_the_lowest_empty_state_percent": {"S 3p": 49, "Cr 3d": 20, "Tl 6p": 13, "As 4s": 12, "As 4p": 1, "the rest": 5}}, "structure": {"cell": {"a": 6.168, "b": 10.675, "c": 7.711, "beta": 105.09}, "sites": [["Tl", "4g", 0, 0.165, 0], ["Cr", "4h", 0, 0.3324, 0.5], ["As", "2c", 0, 0, 0.5], ["S", "4i", 0.2861, 0, 0.3258], ["S", "8j", 0.2279, 0.1696, 0.6745]], "relaxed_in": "r²SCAN", "starting_structure": "a calculated one from the Alexandria database"}, "ground_state": {"method": "r²SCAN", "program": "our DFT code", "energy_above_hull_meV_per_atom": 22, "magnetic_order": "antiferromagnetic", "kind_of_order_is_decided_in_this_method": false}, "notes_on_the_results": {"notes": ["Part of Tl 6p lies far down, among the s bands, which pull its lower mark down to −13.2 eV, and can pull its centre too, which comes out at −5.30 eV, so neither is given as a value.", "Part of As 4p lies far down, among the s bands, which pull its lower mark down to −13.1 eV, and can pull its centre too, which comes out at −6.01 eV, so neither is given as a value.", "The remaining notes are on the crystal's structure and ground state.", "The magnetic order is undecided, since the lowest states are too close to rank with confidence.", "The gap depends on the order: in r²SCAN and on the same k-points, another state, with a net moment of 5.0 μB per formula unit, has a gap that is 0.21 eV narrower.", "Without a U, the gap in r²SCAN of a compound with moments on an open d shell can be several times too narrow."]}, "run_times": {"this_property": ["Our DFT code, r²SCAN single point with density of states (22 atoms, 108 k-points, 484-point k-mesh for the density of states, spin-polarised): 4.0 min on 16 vCPUs (Intel Xeon)."]}}